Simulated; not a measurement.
{"formula": "Ca2Sn2As3", "space_group": "C2/m", "property": "optical response and colour of a metal", "method": {"name": "r²SCAN+rVV10", "program": "dft", "known_error": "In our tests on 21 metals, its reflectance near 633 nm missed the measured one by 4 percentage points in the median, but by 19 to 28 in copper, TiN and AuAl₂, and in an earlier test by 38 in VN."}, "notes": ["The spectrum is that of independent particles, without local fields or spin–orbit coupling. The free electrons' damping isn't calculated, but taken as 0.1 eV. The transitions between bands are smeared by 0.1 eV, and their lifetimes, which would smooth peaks and dips, are left out.", "A reflectance is a flat surface's at normal incidence, and the colour is that of its mirror reflection in daylight. They and ε are means over polarisations. The film is free-standing and has that mean ε, and the sunlight is AM1.5G. The sphere is far smaller than the wavelength, and a value for a range is a mean over photon energy.", "The lowest plasmon is taken as the first energy at which ε₁ rises through zero with an ε₂ under 2, or under 5 if that zero is sharp. The strongest peak of energy loss can lie far higher."], "values": {"unscreened_plasma_energy_of_free_electrons_eV": 2.8, "least_unscreened_plasma_energy_over_polarisations_eV": 1.59, "polarisation_of_plasmon_and_onset": "in the direction in which the crystal conducts best", "lowest_plasmon_eV": 0.82, "interband_onset_eV": 0.42, "width_of_clear_window_above_plasmon_eV": 0.0, "reflectance_percent": {"450 nm": 40, "550 nm": 38, "633 nm": 37, "650 nm": 38}, "permittivity_at_633_nm": {"ε1": 7.4, "ε2": 11}, "interband_ε2": {"0.5 eV": 1.9, "0.75 eV": 1.3, "1 eV": 1.9, "1.25 eV": 6.0, "1.5 eV": 11, "2 eV": 9.8, "3 eV": 14, "5 eV": 7.8}, "colour_CIELAB": {"L*": 68, "a*": 0, "b*": -4, "C*": 4}, "sunlight_absorbed_by_an_opaque_piece_percent": 61, "daylight_through_a_10_nm_film_percent": 39, "width_of_hyperbolic_range_eV": 0.31, "absorption_of_a_small_sphere_in_water_um2_per_um3": {"400 to 700 nm": 8.5, "700 to 1350 nm": 3.0}, "mean_interband_ε2_from_800_to_2500_nm": 4.4}, "structure": {"cell": {"a": 14.919, "b": 4.116, "c": 6.564, "beta": 109.57}, "sites": [["Ca", "4i", 0.3498, 0, 0.8339], ["Sn", "4i", 0.0821, 0, 0.687], ["As", "2a", 0, 0, 0], ["As", "4i", 0.3097, 0, 0.3366]], "relaxed_in": "r²SCAN+rVV10", "starting_structure": "a calculated one from the Alexandria database"}, "ground_state": {"method": "r²SCAN+rVV10", "program": "dft", "energy_above_hull_meV_per_atom": 87, "magnetic_order": "none"}, "notes_on_the_results": {"notes": ["The free electrons' plasma energy is 2.80 eV (3.8 at 22° from c, 2.6 along b and 1.6 at 42° from a). The plasmon is given for light polarised in the direction in which the crystal conducts best. With the transitions between bands, the lowest plasmon lies at 0.82 eV, where that polarisation's ε₁ rises through zero and ε₂, with the free electrons' part, is 4.0. With such a loss a zero counts only if its width is under a fifth of its energy, and this one's width is 0.11 eV, which depends on the assumed damping.", "Up to 8 eV, the mean ε₂ of the transitions between bands has local peaks of 2.6 at 0.6 eV, 13 at 1.7 eV and 17 at 3.4 eV. For light polarised in the direction in which the crystal conducts best, the ε₂ of the transitions between bands first reaches 1 at 0.42 eV. It is over 1 at the plasmon, so no clear window, in which it would stay under 1, opens there.", "At 633 nm, by axis, ε is 1.9 + 17i at 14° from c, 10 + 8.3i at 34° from a and 10 + 6.5i along b. Depending on the polarisation, the reflectance runs from 27 to 52%, a contrast of 25 points.", "Between 0.5 and 5 eV, a small sphere of it in water absorbs with its most prominent peak at 0.81 eV, where its cross-section for each volume is 8.3 μm² per μm³ and ε is −2.8 + 4.0i for the polarisation that absorbs most. By 5 eV that cross-section has risen further, to 64. The sphere's plasmon needs ε₁ near −3.5 and a small ε₂.", "From 0.47 eV to 0.78 eV the crystal is hyperbolic: ε₁ is negative for one polarisation and positive for another, and in both larger in size than ε₂. The loss matters least at 0.58 eV, where ε is −21 + 12i at 15° from c and 6.2 + 3.4i at 35° from a. Its lower end is set by the positive ε₁, and just beyond it ε is 3.4 + 3.8i at 41° from a. Its upper end is set by the negative ε₁, and just beyond it ε is −4.1 + 4.4i along c."]}, "run_times": {"this_property": ["r²SCAN+rVV10 single point with independent-particle optics (7 atoms, 405 k-points, 110 bands, k·p interpolation between the k-points): 30 s on 16 vCPUs (AMD EPYC)."]}}